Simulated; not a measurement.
{"formula": "AuSn2Te", "space_group": "R-3m", "property": "optical response and colour of a metal", "method": {"name": "r²SCAN+rVV10", "program": "dft", "known_error": "In our tests on 21 metals, its reflectance near 633 nm missed the measured one by 4 percentage points in the median, but by 19 to 28 in copper, TiN and AuAl₂, and in an earlier test by 38 in VN."}, "notes": ["The spectrum is that of independent particles, without local fields or spin–orbit coupling. The free electrons' damping isn't calculated, but taken as 0.1 eV. The transitions between bands are smeared by 0.1 eV, and their lifetimes, which would smooth peaks and dips, are left out.", "A reflectance is a flat surface's at normal incidence, and the colour is that of its mirror reflection in daylight. They and ε are means over polarisations. The film is free-standing and has that mean ε, and the sunlight is AM1.5G. The sphere is far smaller than the wavelength, and a value for a range is a mean over photon energy.", "r²SCAN+rVV10 puts the filled d bands of Au too high, so any transitions from them begin too low, in a true metal by some tenths of an eV.", "The lowest plasmon is taken as the first energy at which ε₁ rises through zero with an ε₂ under 2, or under 5 if that zero is sharp. The strongest peak of energy loss can lie far higher. Over 8 eV ε₁ often grazes zero, so the plasmon can be many eV wide, and another zero could have counted. Its energy hasn't been tested against measurement."], "values": {"unscreened_plasma_energy_of_free_electrons_eV": 7.67, "least_unscreened_plasma_energy_over_polarisations_eV": 7.44, "polarisation_of_plasmon_and_onset": "none, as they are those of the mean ε", "lowest_plasmon_eV": 14.24, "interband_onset_eV": null, "reflectance_percent": {"450 nm": 78, "550 nm": 80, "633 nm": 77, "650 nm": 77}, "permittivity_at_633_nm": {"ε1": -24, "ε2": 26}, "interband_ε2": {"0.5 eV": 57, "0.75 eV": 42, "1 eV": 54, "1.25 eV": 52, "1.5 eV": 37, "2 eV": 24, "3 eV": 8.2, "5 eV": 3.2}, "plasmonic_quality_−ε1/ε2_at_633_nm": 0.94, "colour_CIELAB": {"L*": 91, "a*": -2, "b*": 1, "C*": 2}, "sunlight_absorbed_by_an_opaque_piece_percent": 21, "daylight_through_a_10_nm_film_percent": 15, "width_of_hyperbolic_range_eV": 0.0, "absorption_of_a_small_sphere_in_water_um2_per_um3": {"400 to 700 nm": 9.6, "700 to 1350 nm": 2.3}, "mean_interband_ε2_from_800_to_2500_nm": 48}, "structure": {"cell": {"a": 4.178, "c": 20.769}, "sites": [["Au", "3a", 0, 0, 0], ["Sn", "6c", 0, 0, 0.2626], ["Te", "3b", 0, 0, 0.5]], "relaxed_in": "r²SCAN+rVV10", "starting_structure": "a calculated one from the Alexandria database"}, "ground_state": {"method": "r²SCAN+rVV10", "program": "dft", "energy_above_hull_meV_per_atom": 46, "magnetic_order": "none"}, "notes_on_the_results": {"notes": ["The free electrons' plasma energy is 7.67 eV (7.4 across c and 8.1 along c). With the transitions between bands, the lowest plasmon lies at 14.24 eV, where the mean ε₁ rises through zero and ε₂, with the free electrons' part, is 0.77.", "Up to 8 eV, the mean ε₂ of the transitions between bands has local peaks of 56 at 1.1 eV, 4.4 at 6.0 eV and 3.6 at 7.1 eV. It is already over 1 at 0.3 eV, the lowest energy that is looked at, so no onset is given. A clear window, in which it stays under 1 just above the plasmon, is looked for only where the plasmon lies under 5 eV.", "Between 0.5 and 5 eV, a small sphere of it in water absorbs with its most prominent peak at 4.72 eV, where its cross-section for each volume is 184 μm² per μm³ and ε is −3.3 + 2.1i for the polarisation that absorbs most. The sphere's plasmon needs ε₁ near −3.5 and a small ε₂."]}, "run_times": {"this_property": ["r²SCAN+rVV10 single point with independent-particle optics (4 atoms, 784 k-points, 63 bands, k·p interpolation between the k-points): 51 s on 4 vCPUs (AMD EPYC)."]}}